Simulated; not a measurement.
{"formula": "C4H14N12O2", "space_group": "P2_1/c", "property": "refractive index and optical absorption", "method": {"name": "r²SCAN+rVV10 by independent particles, moved to HSE06's gap, without excitons, local fields, phonons or spin–orbit coupling", "program": "dft", "known_error": "In our tests on three crystals of molecules or rare-gas atoms the refractive index was 6 to 9% too high, partly because their relaxed cells are denser than the measured ones."}, "notes": ["Local fields, which are strong in a molecule or a molecular ion, would lower the index most along its bonds, and can halve the birefringence, though they hardly changed a carbonate's.", "The onsets rest on HSE06's gap, which is too narrow in such crystals, and leave out excitons, which lower a real edge and so take back much of that error, or reverse it. In our two tests, that gap lay 0.3 and 0.4 eV above the measured edge of absorption.", "Coordinates of k are in the reciprocal axes of the conventional cell.", "The remaining notes are on the crystal's structure and ground state.", "In a crystal of molecules, the gap in r²SCAN+rVV10 was typically 35 to 45% narrower than by G₀W₀ in our tests."], "structure": {"cell": {"a": 5.077, "b": 8.228, "c": 12.266, "beta": 99.88}, "sites": [["C", "4e", 0.0285, 0.1871, 0.4199], ["C", "4e", 0.3826, 0.0357, 0.4679], ["H", "4e", 0.1532, 0.5837, 0.3119], ["H", "4e", 0.1823, 0.6517, 0.4991], ["H", "4e", 0.2223, 0.1409, 0.6665], ["H", "4e", 0.3081, 0.6342, 0.7289], ["H", "4e", 0.3939, 0.0272, 0.8667], ["H", "4e", 0.4224, 0.2138, 0.1267], ["H", "4e", 0.4525, 0.7041, 0.1847], ["O", "4e", 0.2947, 0.5734, 0.377], ["N", "4e", 0.0574, 0.097, 0.3327], ["N", "4e", 0.1611, 0.7026, 0.5735], ["N", "4e", 0.2261, 0.1522, 0.5069], ["N", "4e", 0.2414, 0.2276, 0.6093], ["N", "4e", 0.2831, 0.0021, 0.3642], ["N", "4e", 0.3746, 0.6842, 0.662]], "relaxed_in": "r²SCAN+rVV10", "starting_structure": "a measured one from the Crystallography Open Database"}, "values": {"refractive_index_at_long_wavelengths": 1.77, "electronic_permittivity": 3.13, "refractive_index_at_589_nm": 1.82, "refractive_index_at_589_nm_by_polarisation": {"at 39° from a": 1.7, "along b": 1.71, "at 49° from c": 2.03}, "birefringence_at_long_wavelengths": 0.264, "birefringence_at_589_nm": 0.336, "abbe_number": 18, "onset_of_direct_absorption_at_1_per_μm_eV": 3.92, "onset_above_band_gap_eV": 0.1, "onset_of_direct_absorption_at_10_per_μm_eV": 3.92, "direct_absorption_at_589_nm_per_μm": 0, "efficiency_of_an_ideal_solar_cell_0.5_μm_thick_by_direct_absorption_percent": 0.1}, "ground_state": {"method": "r²SCAN+rVV10", "program": "dft", "energy_above_hull_meV_per_atom": 245, "magnetic_order": "none"}, "notes_on_the_results": {"notes": ["Every transition is moved up by 0.87 eV, which makes the least direct gap 3.92 eV, as in HSE06. The band gap in HSE06 is 3.82 eV, and without phonons nothing is absorbed between the two.", "The transition across r²SCAN+rVV10's least direct gap, at a point near k = (0.42, 0.07, −0.36), is allowed: its Kane energy 2|p|²/m is 1.11 eV, as a mean over polarisations. That is summed over the 2 transitions within about 0.03 eV of the lowest. Another strong transition lies only 0.06 eV higher, and isn't counted.", "Some polarisation reaches 1 per μm at 3.92 eV, and at 5.07 eV all of them do, a spread of 1.15 eV. The first polarisation lies at 46° from c and the last at 3° from c, 43° apart. In between, the strongest absorption falls back to 0.02 per μm, at 4.95 eV.", "Up to 11 eV, the mean ε₂, smoothed by 0.1 eV, has 5 peaks, of which the lowest in energy and the most prominent are 5.6 at 4.1 eV, 3.0 at 6.5 eV, 2.7 at 6.9 eV and 1.8 at 9.1 eV.", "The remaining notes are on the crystal's structure and ground state.", "Its volume ends 6% smaller than in the measured structure from which it began. The calculation leaves out thermal and zero-point expansion."]}, "run_times": {"this_property": ["HSE06 single point with band energies (64 atoms, 30 k-points, bands at 7 k-points): 30 s on 32 vCPUs (AMD EPYC).", "r²SCAN+rVV10 single point with independent-particle optics (64 atoms, 36 k-points, 238 bands, k·p interpolation between the k-points): 33 s on 16 vCPUs (AMD EPYC).", "r²SCAN+rVV10 single point with independent-particle optics (64 atoms, 36 k-points, 1 k-point for the optics, 85 empty bands): 24 s on 16 vCPUs (AMD EPYC).", "Together these used 31 vCPU-minutes."]}}